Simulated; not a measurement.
{"formula": "MnRh5Ga4", "space_group": "P4/mmm", "property": "relaxed structure and formation energy", "method": {"name": "r²SCAN", "program": "dft", "known_error": "On magnetic metals in our tests, it missed measured formation enthalpies by 0.08 eV per atom and volumes by 2% on average. Its competing phases and elements may have used any of our builds. Put on one zero, their energies agreed within 0.13 meV per atom in nine of ten, but about one magnetic run in fifty ended in another state."}, "notes": ["A learned potential took the relaxation's first steps, and DFT finished it. No distortion of lower symmetry was looked for, except any that an order of spins or orbitals brings, so the crystal may be unstable against one.", "The hull is built from a list of measured and predicted phases of these elements, in the same method. Most of those were relaxed by a learned potential and then loosely by DFT, which in a few left the potential's cell as it was.", "In our tests the cohesive energies of 22 transition metals missed by 0.4 eV per atom on average, and a compound carries its elements' errors in proportion.", "The states at the Fermi level are averaged over about 0.1 eV.", "A label such as Rh1 counts that element's sites, in the structure's order.", "The formation energy is relative to antiferromagnetic δ-Mn (lower in r²SCAN than its usual form), fcc Rh and α-Ga.", "Our list of phases has no other structure of this formula, so none was compared.", "r²SCAN can give a metal moments that are too large, or that the real one lacks, and can choose the wrong order."], "structure": {"cell": {"a": 3.012, "c": 15.033}, "sites": [["Mn", "1a", 0, 0, 0], ["Rh", "1d", 0.5, 0.5, 0.5], ["Rh", "2h", 0.5, 0.5, 0.1057], ["Rh", "2h", 0.5, 0.5, 0.3025], ["Ga", "2g", 0, 0, 0.1981], ["Ga", "2g", 0, 0, 0.3997]], "relaxed_in": "r²SCAN", "before_relaxation": {"source": "a calculated one from the Alexandria database", "space_group": "P4/mmm", "cell": {"a": 3.04, "c": 15.175}, "sites": [["Mn", "1a", 0, 0, 0], ["Rh", "1d", 0.5, 0.5, 0.5], ["Rh", "2h", 0.5, 0.5, 0.1038], ["Rh", "2h", 0.5, 0.5, 0.3015], ["Ga", "2g", 0, 0, 0.1974], ["Ga", "2g", 0, 0, 0.3994]]}}, "values": {"formation_energy_eV_per_atom": -0.711, "energy_above_hull_meV_per_atom": 30, "cohesive_energy_eV_per_atom": 4.89, "band_gap_eV": 0.0, "states_at_fermi_level_per_eV_per_atom": 0.19, "unenhanced_sommerfeld_coefficient_mJ_per_K2_per_mol_of_atoms": 0.46, "density_g_per_cm3": 10.33, "volume_Å3_per_atom": 13.63, "magnetic_order": "ferromagnetic", "kind_of_order_is_decided_in_this_method": true, "net_moment_μB_per_formula_unit": 4.72, "dimensions_of_bonding": 3, "is_polar": false, "nearest_neighbours_Å": {"Rh–Ga": 2.54, "Mn–Rh": 2.66}, "neighbours": {"Mn": "8 Rh at 2.66 Å, 2 Ga at 2.98 Å and 4 Mn at 3.01 Å", "Rh1": "8 Ga at 2.61 Å and 6 Rh (2 at 2.97 and 4 at 3.01 Å)", "Rh2": "4 Ga at 2.54 Å, 4 Mn at 2.66 Å and 5 Rh (1 at 2.96 and 4 at 3.01 Å)", "Rh3": "8 Ga (4 at 2.58 and 4 at 2.65 Å) and 6 Rh (1 at 2.96, 1 at 2.97 and 4 at 3.01 Å)", "Ga1": "8 Rh (4 at 2.54 and 4 at 2.65 Å), 1 Mn at 2.98 Å and 5 Ga (4 at 3.01 and 1 at 3.03 Å)", "Ga2": "8 Rh (4 at 2.58 and 4 at 2.61 Å) and 6 Ga (4 at 3.01, 1 at 3.02 and 1 at 3.03 Å)"}, "lowest_mixture_of_other_formulas": [{"formula": "MnRh6Ga5", "space_group": "Cmmm", "share_of_atoms": 0.6, "formation_energy_eV_per_atom": -0.741, "structure_is_from": "Alexandria"}, {"formula": "MnRh4Ga3", "space_group": "R-3m", "share_of_atoms": 0.4, "formation_energy_eV_per_atom": -0.741, "structure_is_by_analogy": true}], "energy_above_that_mixture_meV_per_atom": 30}, "notes_on_the_results": {"notes": ["Its electrons could fill whole bands, but these overlap the next by at least 1.95 eV."]}, "run_times": {"relaxation_and_ground_state": ["The learned potential PET-OMat, first guess at the structure, which DFT may not use (10 atoms): 13 s on 4 vCPUs (Intel Xeon).", "r²SCAN single point, 7 runs (spin-polarised): from 11 s (10 atoms, 64 k-points) to 35 s (10 atoms, 648 k-points) on 4 vCPUs (AMD EPYC), summing to 2.8 min.", "r²SCAN single point, 7 runs (spin-polarised): from 11 s (10 atoms, 676 k-points) to 38 s (40 atoms, 64 k-points, light settings) on 16 vCPUs (AMD EPYC), summing to 2.7 min.", "r²SCAN relaxation, 2 runs (spin-polarised, 5 steps): 8 s (10 atoms, 288 k-points) and 25 s (20 atoms, 144 k-points) on 16 vCPUs (AMD EPYC).", "r²SCAN single point (20 atoms, 324 k-points, spin-polarised): 16 min on 16 vCPUs (AMD EPYC).", "r²SCAN single point with band energies (10 atoms, 648 k-points, bands at 169 k-points, spin-polarised): 20 s on 16 vCPUs (AMD EPYC).", "Together these used 5.4 vCPU-hours."]}}